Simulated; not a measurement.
{"material": "amorphous GaLaO₃ on 4H-SiC", "family": "amorphous insulators on GaN and silicon carbide", "design": {"channel": "4H-SiC", "host": "La", "guest": "Ga", "share": 0.5, "nitrogen": 0}, "what": "one periodic stack of amorphous GaLaO₃ and 4H-SiC(0001), with two interfaces", "formula": "Ga19La19C120H24O69Si120", "method": "Quenched from the melt with the learned potential PET-MAD, and partly relaxed in r²SCAN with the channel's inner planes held. The barriers use this stack's line-up, HSE06 edges for the channel, and dielectric-dependent PBE0 edges for the vibrating glass. The channel is two mirrored halves, whose backs are capped with hydrogen and face each other across a gap.", "check_against_measurements": {"summary": "Barriers for holes were compared with 18 photoemission values from three groups, mostly of simple oxides on GaN. A change of insulator within one group's values was 0.63 eV off, against 1.03 eV for predicting no change, but among the metal oxides alone it was hardly better than predicting no change. Barriers for electrons failed the same check (1.6 eV off, no better than no change), and oxynitrides, the interface's own dipole and the other properties are unchecked.", "properties": {"barrier for holes": {"bar": "missed, with an error in a change of 0.63 eV, where 0.5 was allowed and predicting no change gives 1.03", "least_change_taken_as_resolved": "0.65 eV"}}, "failed": {"barrier for electrons": "an error in a change of 1.63 eV, against a bar of 0.50 and 1.60 for predicting no change"}}, "known_limit": "Against 12 measured cases on GaN and SiC, ten of this method's conduction edges were within about 0.8 eV, as often high as low. MgO's was about 3 eV too low, and that of an oxide of Al and Ti 1.5 eV too high. So a change in the barrier for electrons between insulators was no better than predicting none.", "caveats": ["By our own rule, a cell is partly crystallised if its cations' strongest Bragg peak is over half a perfect crystal's. Glassy ones have 0.15 to 0.4 of it, and some lie between.", "The hybrid's gaps of these glasses can miss those of real films by about 2 eV either way. Silica's is 9.9 eV against a measured 8.9 (Afanas'ev and Stesmans, 2000), and MgO's barriers on GaN are 2.3 eV for holes and 0.1 for electrons, against a measured 1.2 and 2.8 (Supardan and colleagues, 2019)."], "quench_ps": 13.8, "partly_crystallised": false, "strongest_bragg_peak_of_the_cations": 0.225, "barriers_ev": {"electrons": 0.836, "holes": 1.303}, "r2scan_gap_at_one_k_point_ev": 0.022, "largest_force_left_ev_angstrom": 0.071, "structure_from_learned_potential": {"lattice_angstrom": [[9.228, 5.328, 0.0], [-9.228, 5.328, 0.0], [0.0, 0.0, 45.357]], "sites_fractional": [["Si", 0.0021, 0.504, 0.6019], ["Si", 0.1693, 0.8376, 0.6043], ["Si", 0.005, 0.0044, 0.6044], ["Si", 0.1659, 0.3353, 0.6046], ["Si", 0.3303, 0.6661, 0.6049], ["Si", 0.3385, 0.1709, 0.6046], ["Si", 0.5035, 0.5031, 0.6034], ["Si", 0.6729, 0.8347, 0.6067], ["Si", 0.4981, 0.0007, 0.6061], ["Si", 0.6709, 0.3404, 0.5995], ["Si", 0.8365, 0.6687, 0.6029], ["Si", 0.832, 0.1723, 0.6053], ["C", 0.169, 0.6701, 0.5897], ["C", 0.3358, 0.0036, 0.5903], ["C", 0.1704, 0.1706, 0.591], ["C", 0.3338, 0.5019, 0.5908], ["C", 0.5024, 0.8334, 0.5926], ["C", 0.5009, 0.3363, 0.5888], ["C", 0.669, 0.6701, 0.5899], ["C", 0.8351, 0.0041, 0.5919], ["C", 0.6647, 0.1667, 0.5902], ["C", 0.8387, 0.5053, 0.5878], ["C", 0.0029, 0.8374, 0.5898], ["C", 0.0, 0.3346, 0.5898], ["Si", 0.1673, 0.6675, 0.5485], ["Si", 0.334, 0.0008, 0.549], ["Si", 0.1672, 0.1671, 0.5491], ["Si", 0.3332, 0.5005, 0.549], ["Si", 0.5006, 0.8331, 0.5498], ["Si", 0.4994, 0.3335, 0.548], ["Si", 0.6669, 0.6678, 0.5488], ["Si", 0.8332, 0.0004, 0.5496], ["Si", 0.6658, 0.1655, 0.5487], ["Si", 0.8347, 0.5014, 0.5474], ["Si", 0.0007, 0.8342, 0.5487], ["Si", 0.9998, 0.3329, 0.5486], ["C", 0.1667, 0.5, 0.5349], ["C", 0.3333, 0.8333, 0.5349], ["C", 0.1667, 1.0, 0.5349], ["C", 0.3333, 0.3333, 0.5349], ["C", 0.5, 0.6667, 0.5349], ["C", 0.5, 0.1667, 0.5349], ["C", 0.6667, 0.5, 0.5349], ["C", 0.8333, 0.8333, 0.5349], ["C", 0.6667, 1.0, 0.5349], ["C", 0.8333, 0.3333, 0.5349], ["C", 0.0, 0.6667, 0.5349], ["C", 0.0, 0.1667, 0.5349], ["Si", 0.1667, 0.5, 0.4932], ["Si", 0.3333, 0.8333, 0.4932], ["Si", 0.1667, 1.0, 0.4932], ["Si", 0.3333, 0.3333, 0.4932], ["Si", 0.5, 0.6667, 0.4932], ["Si", 0.5, 0.1667, 0.4932], ["Si", 0.6667, 0.5, 0.4932], ["Si", 0.8333, 0.8333, 0.4932], ["Si", 0.6667, 1.0, 0.4932], ["Si", 0.8333, 0.3333, 0.4932], ["Si", 0.0, 0.6667, 0.4932], ["Si", 0.0, 0.1667, 0.4932], ["C", 0.1667, 0.6667, 0.4793], ["C", 0.3333, 0.0, 0.4793], ["C", 0.1667, 0.1667, 0.4793], ["C", 0.3333, 0.5, 0.4793], ["C", 0.5, 0.8333, 0.4793], ["C", 0.5, 0.3333, 0.4793], ["C", 0.6667, 0.6667, 0.4793], ["C", 0.8333, 0.0, 0.4793], ["C", 0.6667, 0.1667, 0.4793], ["C", 0.8333, 0.5, 0.4793], ["C", 0.0, 0.8333, 0.4793], ["C", 0.0, 0.3333, 0.4793], ["Si", 0.1667, 0.6667, 0.4376], ["Si", 0.3333, 0.0, 0.4376], ["Si", 0.1667, 0.1667, 0.4376], ["Si", 0.3333, 0.5, 0.4376], ["Si", 0.5, 0.8333, 0.4376], ["Si", 0.5, 0.3333, 0.4376], ["Si", 0.6667, 0.6667, 0.4376], ["Si", 0.8333, 0.0, 0.4376], ["Si", 0.6667, 0.1667, 0.4376], ["Si", 0.8333, 0.5, 0.4376], ["Si", 0.0, 0.8333, 0.4376], ["Si", 0.0, 0.3333, 0.4376], ["C", 1.0, 0.5, 0.4239], ["C", 0.1667, 0.8333, 0.4239], ["C", 0.0, 0.0, 0.4239], ["C", 0.1667, 0.3333, 0.4239], ["C", 0.3333, 0.6667, 0.4239], ["C", 0.3333, 0.1667, 0.4239], ["C", 0.5, 0.5, 0.4239], ["C", 0.6667, 0.8333, 0.4239], ["C", 0.5, 1.0, 0.4239], ["C", 0.6667, 0.3333, 0.4239], ["C", 0.8333, 0.6667, 0.4239], ["C", 0.8333, 0.1667, 0.4239], ["Si", 1.0, 0.5, 0.3821], ["Si", 0.1667, 0.8333, 0.3821], ["Si", 0.0, 0.0, 0.3821], ["Si", 0.1667, 0.3333, 0.3821], ["Si", 0.3333, 0.6667, 0.3821], ["Si", 0.3333, 0.1667, 0.3821], ["Si", 0.5, 0.5, 0.3821], ["Si", 0.6667, 0.8333, 0.3821], ["Si", 0.5, 1.0, 0.3821], ["Si", 0.6667, 0.3333, 0.3821], ["Si", 0.8333, 0.6667, 0.3821], ["Si", 0.8333, 0.1667, 0.3821], ["C", 0.1667, 0.6667, 0.3682], ["C", 0.3333, 0.0, 0.3682], ["C", 0.1667, 0.1667, 0.3682], ["C", 0.3333, 0.5, 0.3682], ["C", 0.5, 0.8333, 0.3682], ["C", 0.5, 0.3333, 0.3682], ["C", 0.6667, 0.6667, 0.3682], ["C", 0.8333, 0.0, 0.3682], ["C", 0.6667, 0.1667, 0.3682], ["C", 0.8333, 0.5, 0.3682], ["C", 0.0, 0.8333, 0.3682], ["C", 0.0, 0.3333, 0.3682], ["H", 0.1667, 0.6667, 0.3446], ["H", 0.3333, 0.0, 0.3446], ["H", 0.1667, 0.1667, 0.3446], ["H", 0.3333, 0.5, 0.3446], ["H", 0.5, 0.8333, 0.3446], ["H", 0.5, 0.3333, 0.3446], ["H", 0.6667, 0.6667, 0.3446], ["H", 0.8333, 0.0, 0.3446], ["H", 0.6667, 0.1667, 0.3446], ["H", 0.8333, 0.5, 0.3446], ["H", 0.0, 0.8333, 0.3446], ["H", 0.0, 0.3333, 0.3446], ["Si", 0.002, 0.4984, 0.9999], ["Si", 0.1622, 0.8325, 0.001], ["Si", 0.9966, 0.9993, 0.9997], ["Si", 0.1621, 0.3291, 0.0007], ["Si", 0.3318, 0.6717, 0.9988], ["Si", 0.3266, 0.1638, 0.0008], ["Si", 0.4969, 0.5006, 0.9989], ["Si", 0.6666, 0.8306, 0.9987], ["Si", 0.5012, 0.0039, 0.9999], ["Si", 0.6628, 0.331, 0.0003], ["Si", 0.8328, 0.6637, 0.9999], ["Si", 0.8299, 0.167, 0.9983], ["C", 0.1659, 0.6676, 0.0142], ["C", 0.3317, 0.9994, 0.014], ["C", 0.1626, 0.1643, 0.0147], ["C", 0.33, 0.5015, 0.0124], ["C", 0.5004, 0.8346, 0.0128], ["C", 0.4953, 0.3326, 0.0134], ["C", 0.6655, 0.6643, 0.0136], ["C", 0.8305, 0.9996, 0.013], ["C", 0.6653, 0.1669, 0.0142], ["C", 0.833, 0.498, 0.0135], ["C", 0.9965, 0.8325, 0.0138], ["C", 0.9975, 0.3308, 0.014], ["Si", 0.1668, 0.6667, 0.0556], ["Si", 0.3333, 1.0, 0.0556], ["Si", 0.1657, 0.1662, 0.0559], ["Si", 0.3329, 0.5007, 0.0549], ["Si", 0.5002, 0.8336, 0.055], ["Si", 0.4992, 0.3334, 0.0553], ["Si", 0.6665, 0.6663, 0.0552], ["Si", 0.8327, 0.0001, 0.0549], ["Si", 0.6666, 0.1665, 0.0555], ["Si", 0.8333, 0.4996, 0.0553], ["Si", 0.9991, 0.8332, 0.0555], ["Si", 0.9992, 0.3325, 0.0554], ["C", 0.1667, 0.5, 0.0693], ["C", 0.3333, 0.8333, 0.0693], ["C", 0.1667, 1.0, 0.0693], ["C", 0.3333, 0.3333, 0.0693], ["C", 0.5, 0.6667, 0.0693], ["C", 0.5, 0.1667, 0.0693], ["C", 0.6667, 0.5, 0.0693], ["C", 0.8333, 0.8333, 0.0693], ["C", 0.6667, 1.0, 0.0693], ["C", 0.8333, 0.3333, 0.0693], ["C", 0.0, 0.6667, 0.0693], ["C", 0.0, 0.1667, 0.0693], ["Si", 0.1667, 0.5, 0.111], ["Si", 0.3333, 0.8333, 0.111], ["Si", 0.1667, 1.0, 0.111], ["Si", 0.3333, 0.3333, 0.111], ["Si", 0.5, 0.6667, 0.111], ["Si", 0.5, 0.1667, 0.111], ["Si", 0.6667, 0.5, 0.111], ["Si", 0.8333, 0.8333, 0.111], ["Si", 0.6667, 1.0, 0.111], ["Si", 0.8333, 0.3333, 0.111], ["Si", 0.0, 0.6667, 0.111], ["Si", 0.0, 0.1667, 0.111], ["C", 0.1667, 0.6667, 0.1249], ["C", 0.3333, 0.0, 0.1249], ["C", 0.1667, 0.1667, 0.1249], ["C", 0.3333, 0.5, 0.1249], ["C", 0.5, 0.8333, 0.1249], ["C", 0.5, 0.3333, 0.1249], ["C", 0.6667, 0.6667, 0.1249], ["C", 0.8333, 0.0, 0.1249], ["C", 0.6667, 0.1667, 0.1249], ["C", 0.8333, 0.5, 0.1249], ["C", 0.0, 0.8333, 0.1249], ["C", 0.0, 0.3333, 0.1249], ["Si", 0.1667, 0.6667, 0.1665], ["Si", 0.3333, 0.0, 0.1665], ["Si", 0.1667, 0.1667, 0.1665], ["Si", 0.3333, 0.5, 0.1665], ["Si", 0.5, 0.8333, 0.1665], ["Si", 0.5, 0.3333, 0.1665], ["Si", 0.6667, 0.6667, 0.1665], ["Si", 0.8333, 0.0, 0.1665], ["Si", 0.6667, 0.1667, 0.1665], ["Si", 0.8333, 0.5, 0.1665], ["Si", 0.0, 0.8333, 0.1665], ["Si", 0.0, 0.3333, 0.1665], ["C", 1.0, 0.5, 0.1803], ["C", 0.1667, 0.8333, 0.1803], ["C", 0.0, 0.0, 0.1803], ["C", 0.1667, 0.3333, 0.1803], ["C", 0.3333, 0.6667, 0.1803], ["C", 0.3333, 0.1667, 0.1803], ["C", 0.5, 0.5, 0.1803], ["C", 0.6667, 0.8333, 0.1803], ["C", 0.5, 1.0, 0.1803], ["C", 0.6667, 0.3333, 0.1803], ["C", 0.8333, 0.6667, 0.1803], ["C", 0.8333, 0.1667, 0.1803], ["Si", 1.0, 0.5, 0.222], ["Si", 0.1667, 0.8333, 0.222], ["Si", 0.0, 0.0, 0.222], ["Si", 0.1667, 0.3333, 0.222], ["Si", 0.3333, 0.6667, 0.222], ["Si", 0.3333, 0.1667, 0.222], ["Si", 0.5, 0.5, 0.222], ["Si", 0.6667, 0.8333, 0.222], ["Si", 0.5, 1.0, 0.222], ["Si", 0.6667, 0.3333, 0.222], ["Si", 0.8333, 0.6667, 0.222], ["Si", 0.8333, 0.1667, 0.222], ["C", 0.1667, 0.6667, 0.236], ["C", 0.3333, 0.0, 0.236], ["C", 0.1667, 0.1667, 0.236], ["C", 0.3333, 0.5, 0.236], ["C", 0.5, 0.8333, 0.236], ["C", 0.5, 0.3333, 0.236], ["C", 0.6667, 0.6667, 0.236], ["C", 0.8333, 0.0, 0.236], ["C", 0.6667, 0.1667, 0.236], ["C", 0.8333, 0.5, 0.236], ["C", 0.0, 0.8333, 0.236], ["C", 0.0, 0.3333, 0.236], ["H", 0.1667, 0.6667, 0.2595], ["H", 0.3333, 0.0, 0.2595], ["H", 0.1667, 0.1667, 0.2595], ["H", 0.3333, 0.5, 0.2595], ["H", 0.5, 0.8333, 0.2595], ["H", 0.5, 0.3333, 0.2595], ["H", 0.6667, 0.6667, 0.2595], ["H", 0.8333, 0.0, 0.2595], ["H", 0.6667, 0.1667, 0.2595], ["H", 0.8333, 0.5, 0.2595], ["H", 0.0, 0.8333, 0.2595], ["H", 0.0, 0.3333, 0.2595], ["O", 0.7045, 0.8149, 0.7917], ["O", 0.3138, 0.9313, 0.9121], ["La", 0.1753, 0.188, 0.6858], ["O", 0.3034, 0.2991, 0.9114], ["La", 0.5735, 0.3162, 0.7265], ["O", 0.9356, 0.0907, 0.6983], ["La", 0.1877, 0.1448, 0.8656], ["O", 0.2006, 0.9168, 0.8046], ["O", 0.1228, 0.4993, 0.7488], ["O", 0.8304, 0.4758, 0.7239], ["O", 0.4829, 0.0254, 0.8433], ["La", 0.6784, 0.0521, 0.6889], ["O", 0.4599, 0.8253, 0.6886], ["O", 0.6623, 0.2274, 0.8925], ["La", 0.2271, 0.7506, 0.8737], ["La", 0.8385, 0.4148, 0.9278], ["O", 0.339, 0.7408, 0.8288], ["La", 0.4991, 0.5236, 0.8855], ["O", 0.509, 0.4975, 0.639], ["Ga", 0.5274, 0.3351, 0.6576], ["O", 0.2688, 0.4928, 0.6922], ["O", 0.9627, 0.2999, 0.9073], ["Ga", 0.8282, 0.3567, 0.6598], ["O", 0.5337, 0.0708, 0.7278], ["O", 0.749, 0.7589, 0.9111], ["O", 0.356, 0.1884, 0.6406], ["Ga", 0.0678, 0.8374, 0.712], ["O", 0.4376, 0.6394, 0.7423], ["O", 0.0485, 0.6238, 0.9079], ["Ga", 0.1635, 0.1697, 0.942], ["O", 0.2385, 0.2887, 0.7349], ["Ga", 0.8572, 0.6026, 0.7547], ["La", 0.2372, 0.4908, 0.8172], ["Ga", 0.362, 0.9116, 0.8129], ["O", 0.4843, 0.2346, 0.776], ["O", 0.4508, 0.2944, 0.8572], ["Ga", 0.8768, 0.0006, 0.7904], ["O", 0.9753, 0.3879, 0.687], ["La", 0.8009, 0.01, 0.9245], ["La", 0.2235, 0.1247, 0.7708], ["O", 0.4869, 0.988, 0.642], ["La", 0.6078, 0.8589, 0.8362], ["O", 0.8254, 0.4567, 0.7816], ["O", 0.468, 0.3843, 0.6911], ["Ga", 0.6696, 0.6388, 0.9437], ["O", 0.4987, 0.5102, 0.9628], ["O", 0.0177, 0.0099, 0.8156], ["La", 0.6733, 0.1697, 0.7799], ["Ga", 0.1419, 0.4804, 0.6629], ["Ga", 0.2642, 0.468, 0.7343], ["O", 0.6714, 0.8174, 0.9629], ["O", 0.8643, 0.6691, 0.8223], ["Ga", 0.874, 0.8343, 0.6584], ["O", 0.7536, 0.0002, 0.8736], ["O", 0.1583, 0.3391, 0.6405], ["O", 0.3456, 0.6241, 0.8916], ["La", 0.1833, 0.4806, 0.9272], ["O", 0.0922, 0.8785, 0.8652], ["O", 0.1598, 0.315, 0.9645], ["Ga", 0.9519, 0.4002, 0.7279], ["O", 0.6421, 0.4722, 0.9159], ["O", 0.8393, 0.6714, 0.6382], ["O", 0.654, 0.3232, 0.9647], ["O", 0.4835, 0.9293, 0.7832], ["La", 0.5142, 0.6392, 0.6823], ["O", 0.8195, 0.1888, 0.6408], ["Ga", 0.5675, 0.2122, 0.8578], ["O", 0.0109, 0.0037, 0.6404], ["O", 0.0033, 0.0042, 0.9635], ["O", 0.667, 0.5787, 0.7546], ["La", 0.0045, 0.8178, 0.9216], ["Ga", 0.8835, 0.0518, 0.7371], ["O", 0.1951, 0.7799, 0.6967], ["O", 0.687, 0.372, 0.6346], ["O", 0.0212, 0.7732, 0.7506], ["Ga", 0.3177, 0.8321, 0.6633], ["O", 0.129, 0.3058, 0.8501], ["Ga", 0.6323, 0.7339, 0.7554], ["O", 0.1796, 0.8415, 0.6395], ["La", 0.4809, 0.2155, 0.9272], ["O", 0.0157, 0.4966, 0.9645], ["O", 0.4938, 0.0082, 0.9634], ["O", 0.9986, 0.5002, 0.6382], ["La", 0.8864, 0.2437, 0.8592], ["O", 0.2005, 0.0326, 0.7188], ["O", 0.6927, 0.8313, 0.6434], ["O", 0.1606, 0.8334, 0.9648], ["La", 0.5591, 0.4468, 0.8062], ["O", 0.6933, 0.8835, 0.7285], ["O", 0.3185, 0.3517, 0.7954], ["La", 0.3641, 0.835, 0.7365], ["O", 0.3289, 0.6904, 0.9621], ["O", 0.8221, 0.1691, 0.9629], ["Ga", 0.3289, 0.8561, 0.9472], ["O", 0.7963, 0.0943, 0.8118], ["O", 0.8336, 0.2071, 0.7393], ["Ga", 0.8827, 0.5077, 0.8202], ["O", 0.8945, 0.7962, 0.6953], ["O", 0.0499, 0.0556, 0.9098], ["O", 0.3081, 0.1555, 0.9645], ["O", 0.3085, 0.6556, 0.6417], ["O", 0.7139, 0.3271, 0.8309], ["O", 0.8353, 0.6604, 0.9633], ["Ga", 0.0261, 0.8459, 0.8266], ["O", 0.4984, 0.5887, 0.8363], ["O", 0.0327, 0.5049, 0.8373], ["O", 0.6559, 0.2672, 0.6819]]}, "structure_after_r2scan": {"lattice_angstrom": [[9.228, 5.328, 0.0], [-9.228, 5.328, 0.0], [0.0, 0.0, 45.357]], "sites_fractional": [["Si", 0.0028, 0.5031, 0.6025], ["Si", 0.1696, 0.8363, 0.6048], ["Si", 0.0056, 0.0036, 0.6046], ["Si", 0.167, 0.3345, 0.6045], ["Si", 0.3311, 0.6658, 0.6047], ["Si", 0.3369, 0.1693, 0.6045], ["Si", 0.5029, 0.5042, 0.6027], ["Si", 0.674, 0.8349, 0.607], ["Si", 0.4991, 0.0, 0.6064], ["Si", 0.6709, 0.3381, 0.6011], ["Si", 0.8359, 0.6673, 0.6035], ["Si", 0.8343, 0.1715, 0.6051], ["C", 0.1688, 0.6692, 0.5898], ["C", 0.3356, 0.0025, 0.5906], ["C", 0.1698, 0.1693, 0.5908], ["C", 0.3337, 0.5015, 0.5905], ["C", 0.5029, 0.833, 0.5928], ["C", 0.5015, 0.3357, 0.5894], ["C", 0.6692, 0.6698, 0.59], ["C", 0.8358, 0.0031, 0.5919], ["C", 0.6654, 0.166, 0.5906], ["C", 0.8373, 0.5029, 0.5888], ["C", 0.0025, 0.8355, 0.5903], ["C", 0.0011, 0.3343, 0.5899], ["Si", 0.1673, 0.6674, 0.5487], ["Si", 0.3341, 0.0008, 0.5492], ["Si", 0.1673, 0.1671, 0.5491], ["Si", 0.3333, 0.5006, 0.5489], ["Si", 0.501, 0.8333, 0.5499], ["Si", 0.5, 0.3335, 0.5483], ["Si", 0.6674, 0.6681, 0.5488], ["Si", 0.8336, 0.0005, 0.5496], ["Si", 0.666, 0.1658, 0.549], ["Si", 0.8346, 0.5011, 0.548], ["Si", 0.0009, 0.834, 0.549], ["Si", 0.0002, 0.3333, 0.5487], ["C", 0.1667, 0.5, 0.5349], ["C", 0.3333, 0.8333, 0.5349], ["C", 0.1667, 1.0, 0.5349], ["C", 0.3333, 0.3333, 0.5349], ["C", 0.5, 0.6667, 0.5349], ["C", 0.5, 0.1667, 0.5349], ["C", 0.6667, 0.5, 0.5349], ["C", 0.8333, 0.8333, 0.5349], ["C", 0.6667, 1.0, 0.5349], ["C", 0.8333, 0.3333, 0.5349], ["C", 0.0, 0.6667, 0.5349], ["C", 0.0, 0.1667, 0.5349], ["Si", 0.1667, 0.5, 0.4932], ["Si", 0.3333, 0.8333, 0.4932], ["Si", 0.1667, 1.0, 0.4932], ["Si", 0.3333, 0.3333, 0.4932], ["Si", 0.5, 0.6667, 0.4932], ["Si", 0.5, 0.1667, 0.4932], ["Si", 0.6667, 0.5, 0.4932], ["Si", 0.8333, 0.8333, 0.4932], ["Si", 0.6667, 1.0, 0.4932], ["Si", 0.8333, 0.3333, 0.4932], ["Si", 0.0, 0.6667, 0.4932], ["Si", 0.0, 0.1667, 0.4932], ["C", 0.1667, 0.6667, 0.4793], ["C", 0.3333, 0.0, 0.4793], ["C", 0.1667, 0.1667, 0.4793], ["C", 0.3333, 0.5, 0.4793], ["C", 0.5, 0.8333, 0.4793], ["C", 0.5, 0.3333, 0.4793], ["C", 0.6667, 0.6667, 0.4793], ["C", 0.8333, 0.0, 0.4793], ["C", 0.6667, 0.1667, 0.4793], ["C", 0.8333, 0.5, 0.4793], ["C", 0.0, 0.8333, 0.4793], ["C", 0.0, 0.3333, 0.4793], ["Si", 0.1667, 0.6667, 0.4376], ["Si", 0.3333, 0.0, 0.4376], ["Si", 0.1667, 0.1667, 0.4376], ["Si", 0.3333, 0.5, 0.4376], ["Si", 0.5, 0.8333, 0.4376], ["Si", 0.5, 0.3333, 0.4376], ["Si", 0.6667, 0.6667, 0.4376], ["Si", 0.8333, 0.0, 0.4376], ["Si", 0.6667, 0.1667, 0.4376], ["Si", 0.8333, 0.5, 0.4376], ["Si", 0.0, 0.8333, 0.4376], ["Si", 0.0, 0.3333, 0.4376], ["C", 1.0, 0.5, 0.4239], ["C", 0.1667, 0.8333, 0.4239], ["C", 0.0, 0.0, 0.4239], ["C", 0.1667, 0.3333, 0.4239], ["C", 0.3333, 0.6667, 0.4239], ["C", 0.3333, 0.1667, 0.4239], ["C", 0.5, 0.5, 0.4239], ["C", 0.6667, 0.8333, 0.4239], ["C", 0.5, 1.0, 0.4239], ["C", 0.6667, 0.3333, 0.4239], ["C", 0.8333, 0.6667, 0.4239], ["C", 0.8333, 0.1667, 0.4239], ["Si", 1.0, 0.5, 0.3821], ["Si", 0.1667, 0.8333, 0.3821], ["Si", 0.0, 0.0, 0.3821], ["Si", 0.1667, 0.3333, 0.3821], ["Si", 0.3333, 0.6667, 0.3821], ["Si", 0.3333, 0.1667, 0.3821], ["Si", 0.5, 0.5, 0.3821], ["Si", 0.6667, 0.8333, 0.3821], ["Si", 0.5, 1.0, 0.3821], ["Si", 0.6667, 0.3333, 0.3821], ["Si", 0.8333, 0.6667, 0.3821], ["Si", 0.8333, 0.1667, 0.3821], ["C", 0.1667, 0.6667, 0.3682], ["C", 0.3333, 0.0, 0.3682], ["C", 0.1667, 0.1667, 0.3682], ["C", 0.3333, 0.5, 0.3682], ["C", 0.5, 0.8333, 0.3682], ["C", 0.5, 0.3333, 0.3682], ["C", 0.6667, 0.6667, 0.3682], ["C", 0.8333, 0.0, 0.3682], ["C", 0.6667, 0.1667, 0.3682], ["C", 0.8333, 0.5, 0.3682], ["C", 0.0, 0.8333, 0.3682], ["C", 0.0, 0.3333, 0.3682], ["H", 0.1667, 0.6667, 0.3446], ["H", 0.3333, 0.0, 0.3446], ["H", 0.1667, 0.1667, 0.3446], ["H", 0.3333, 0.5, 0.3446], ["H", 0.5, 0.8333, 0.3446], ["H", 0.5, 0.3333, 0.3446], ["H", 0.6667, 0.6667, 0.3446], ["H", 0.8333, 0.0, 0.3446], ["H", 0.6667, 0.1667, 0.3446], ["H", 0.8333, 0.5, 0.3446], ["H", 0.0, 0.8333, 0.3446], ["H", 0.0, 0.3333, 0.3446], ["Si", 0.0021, 0.4971, 0.9998], ["Si", 0.1626, 0.8314, 0.0007], ["Si", 0.9971, 0.9988, 0.9996], ["Si", 0.1626, 0.3278, 0.0006], ["Si", 0.3317, 0.6697, 0.9988], ["Si", 0.3276, 0.1629, 0.0005], ["Si", 0.4983, 0.5004, 0.9988], ["Si", 0.6668, 0.8299, 0.9984], ["Si", 0.5003, 0.0016, 0.9996], ["Si", 0.6626, 0.3295, 0.9998], ["Si", 0.8334, 0.663, 0.9998], ["Si", 0.8302, 0.1657, 0.9983], ["C", 0.165, 0.6656, 0.0143], ["C", 0.3309, 0.9978, 0.0142], ["C", 0.1628, 0.1628, 0.0149], ["C", 0.3298, 0.4996, 0.0126], ["C", 0.4997, 0.8324, 0.013], ["C", 0.4952, 0.3311, 0.0135], ["C", 0.6657, 0.6632, 0.0139], ["C", 0.83, 0.9975, 0.0133], ["C", 0.664, 0.1644, 0.0142], ["C", 0.832, 0.4958, 0.0136], ["C", 0.9964, 0.8311, 0.0139], ["C", 0.9971, 0.3288, 0.0142], ["Si", 0.167, 0.6668, 0.0554], ["Si", 0.3336, 0.0, 0.0554], ["Si", 0.1661, 0.1662, 0.0557], ["Si", 0.3331, 0.5007, 0.0548], ["Si", 0.5006, 0.8337, 0.0548], ["Si", 0.4996, 0.3335, 0.055], ["Si", 0.667, 0.6666, 0.0551], ["Si", 0.8331, 0.0002, 0.0548], ["Si", 0.6668, 0.1665, 0.0553], ["Si", 0.8335, 0.4995, 0.0551], ["Si", 0.9995, 0.8334, 0.0553], ["Si", 0.9995, 0.3326, 0.0553], ["C", 0.1667, 0.5, 0.0693], ["C", 0.3333, 0.8333, 0.0693], ["C", 0.1667, 1.0, 0.0693], ["C", 0.3333, 0.3333, 0.0693], ["C", 0.5, 0.6667, 0.0693], ["C", 0.5, 0.1667, 0.0693], ["C", 0.6667, 0.5, 0.0693], ["C", 0.8333, 0.8333, 0.0693], ["C", 0.6667, 1.0, 0.0693], ["C", 0.8333, 0.3333, 0.0693], ["C", 0.0, 0.6667, 0.0693], ["C", 0.0, 0.1667, 0.0693], ["Si", 0.1667, 0.5, 0.111], ["Si", 0.3333, 0.8333, 0.111], ["Si", 0.1667, 1.0, 0.111], ["Si", 0.3333, 0.3333, 0.111], ["Si", 0.5, 0.6667, 0.111], ["Si", 0.5, 0.1667, 0.111], ["Si", 0.6667, 0.5, 0.111], ["Si", 0.8333, 0.8333, 0.111], ["Si", 0.6667, 1.0, 0.111], ["Si", 0.8333, 0.3333, 0.111], ["Si", 0.0, 0.6667, 0.111], ["Si", 0.0, 0.1667, 0.111], ["C", 0.1667, 0.6667, 0.1249], ["C", 0.3333, 0.0, 0.1249], ["C", 0.1667, 0.1667, 0.1249], ["C", 0.3333, 0.5, 0.1249], ["C", 0.5, 0.8333, 0.1249], ["C", 0.5, 0.3333, 0.1249], ["C", 0.6667, 0.6667, 0.1249], ["C", 0.8333, 0.0, 0.1249], ["C", 0.6667, 0.1667, 0.1249], ["C", 0.8333, 0.5, 0.1249], ["C", 0.0, 0.8333, 0.1249], ["C", 0.0, 0.3333, 0.1249], ["Si", 0.1667, 0.6667, 0.1665], ["Si", 0.3333, 0.0, 0.1665], ["Si", 0.1667, 0.1667, 0.1665], ["Si", 0.3333, 0.5, 0.1665], ["Si", 0.5, 0.8333, 0.1665], ["Si", 0.5, 0.3333, 0.1665], ["Si", 0.6667, 0.6667, 0.1665], ["Si", 0.8333, 0.0, 0.1665], ["Si", 0.6667, 0.1667, 0.1665], ["Si", 0.8333, 0.5, 0.1665], ["Si", 0.0, 0.8333, 0.1665], ["Si", 0.0, 0.3333, 0.1665], ["C", 1.0, 0.5, 0.1803], ["C", 0.1667, 0.8333, 0.1803], ["C", 0.0, 0.0, 0.1803], ["C", 0.1667, 0.3333, 0.1803], ["C", 0.3333, 0.6667, 0.1803], ["C", 0.3333, 0.1667, 0.1803], ["C", 0.5, 0.5, 0.1803], ["C", 0.6667, 0.8333, 0.1803], ["C", 0.5, 1.0, 0.1803], ["C", 0.6667, 0.3333, 0.1803], ["C", 0.8333, 0.6667, 0.1803], ["C", 0.8333, 0.1667, 0.1803], ["Si", 1.0, 0.5, 0.222], ["Si", 0.1667, 0.8333, 0.222], ["Si", 0.0, 0.0, 0.222], ["Si", 0.1667, 0.3333, 0.222], ["Si", 0.3333, 0.6667, 0.222], ["Si", 0.3333, 0.1667, 0.222], ["Si", 0.5, 0.5, 0.222], ["Si", 0.6667, 0.8333, 0.222], ["Si", 0.5, 1.0, 0.222], ["Si", 0.6667, 0.3333, 0.222], ["Si", 0.8333, 0.6667, 0.222], ["Si", 0.8333, 0.1667, 0.222], ["C", 0.1667, 0.6667, 0.236], ["C", 0.3333, 0.0, 0.236], ["C", 0.1667, 0.1667, 0.236], ["C", 0.3333, 0.5, 0.236], ["C", 0.5, 0.8333, 0.236], ["C", 0.5, 0.3333, 0.236], ["C", 0.6667, 0.6667, 0.236], ["C", 0.8333, 0.0, 0.236], ["C", 0.6667, 0.1667, 0.236], ["C", 0.8333, 0.5, 0.236], ["C", 0.0, 0.8333, 0.236], ["C", 0.0, 0.3333, 0.236], ["H", 0.1667, 0.6667, 0.2595], ["H", 0.3333, 0.0, 0.2595], ["H", 0.1667, 0.1667, 0.2595], ["H", 0.3333, 0.5, 0.2595], ["H", 0.5, 0.8333, 0.2595], ["H", 0.5, 0.3333, 0.2595], ["H", 0.6667, 0.6667, 0.2595], ["H", 0.8333, 0.0, 0.2595], ["H", 0.6667, 0.1667, 0.2595], ["H", 0.8333, 0.5, 0.2595], ["H", 0.0, 0.8333, 0.2595], ["H", 0.0, 0.3333, 0.2595], ["O", 0.7189, 0.8094, 0.7916], ["O", 0.3126, 0.923, 0.9117], ["La", 0.1796, 0.1865, 0.6852], ["O", 0.3024, 0.2966, 0.9126], ["La", 0.5974, 0.3124, 0.7249], ["O", 0.9393, 0.0819, 0.6973], ["La", 0.1888, 0.1342, 0.8644], ["O", 0.2157, 0.9113, 0.8042], ["O", 0.1415, 0.505, 0.7495], ["O", 0.8541, 0.4824, 0.7236], ["O", 0.4992, 0.0194, 0.8421], ["La", 0.6873, 0.0424, 0.6862], ["O", 0.4655, 0.8189, 0.6884], ["O", 0.6645, 0.2164, 0.8934], ["La", 0.2296, 0.7398, 0.8727], ["La", 0.8372, 0.4034, 0.9277], ["O", 0.3493, 0.7321, 0.8292], ["La", 0.4945, 0.5101, 0.8845], ["O", 0.5058, 0.5005, 0.6387], ["Ga", 0.5195, 0.3437, 0.6549], ["O", 0.2858, 0.491, 0.6918], ["O", 0.9634, 0.2876, 0.9079], ["Ga", 0.844, 0.355, 0.6607], ["O", 0.5482, 0.0635, 0.7291], ["O", 0.7578, 0.7582, 0.9117], ["O", 0.3511, 0.1867, 0.6407], ["Ga", 0.0763, 0.8345, 0.7119], ["O", 0.4508, 0.6335, 0.7426], ["O", 0.0516, 0.6128, 0.9077], ["Ga", 0.1642, 0.1656, 0.9418], ["O", 0.2307, 0.2803, 0.7353], ["Ga", 0.8718, 0.6009, 0.7549], ["La", 0.2458, 0.4827, 0.8156], ["Ga", 0.3745, 0.9019, 0.8124], ["O", 0.498, 0.2291, 0.7751], ["O", 0.4495, 0.2721, 0.8619], ["Ga", 0.886, 0.9942, 0.7905], ["O", 0.997, 0.3876, 0.6875], ["La", 0.805, 0.0061, 0.9239], ["La", 0.2408, 0.1196, 0.7696], ["O", 0.4887, 0.9871, 0.6424], ["La", 0.6176, 0.8507, 0.836], ["O", 0.8331, 0.4484, 0.781], ["O", 0.4838, 0.3821, 0.6915], ["Ga", 0.6712, 0.6318, 0.9429], ["O", 0.5016, 0.5104, 0.9631], ["O", 0.0336, 0.006, 0.8135], ["La", 0.6804, 0.1591, 0.7794], ["Ga", 0.1566, 0.4831, 0.6626], ["Ga", 0.2758, 0.466, 0.7335], ["O", 0.6716, 0.8163, 0.963], ["O", 0.876, 0.6637, 0.8207], ["Ga", 0.8825, 0.8336, 0.6586], ["O", 0.7641, 0.9973, 0.8729], ["O", 0.1638, 0.3378, 0.6404], ["O", 0.3535, 0.6218, 0.8926], ["La", 0.1847, 0.4749, 0.9267], ["O", 0.0953, 0.8696, 0.864], ["O", 0.16, 0.3113, 0.9648], ["Ga", 0.9713, 0.4029, 0.728], ["O", 0.6431, 0.4687, 0.9163], ["O", 0.8347, 0.6666, 0.639], ["O", 0.6509, 0.3177, 0.9645], ["O", 0.4973, 0.9158, 0.7834], ["La", 0.5292, 0.642, 0.6827], ["O", 0.8275, 0.1867, 0.6407], ["Ga", 0.5749, 0.2021, 0.8578], ["O", 0.0139, 0.0031, 0.6407], ["O", 0.0033, 0.0039, 0.9636], ["O", 0.6808, 0.5744, 0.755], ["La", 0.0056, 0.8091, 0.9202], ["Ga", 0.8914, 0.0511, 0.7359], ["O", 0.203, 0.7758, 0.6971], ["O", 0.6811, 0.3586, 0.6371], ["O", 0.0325, 0.7753, 0.7512], ["Ga", 0.3215, 0.8301, 0.6631], ["O", 0.1405, 0.3063, 0.8508], ["Ga", 0.6454, 0.7287, 0.7552], ["O", 0.1797, 0.8379, 0.6401], ["La", 0.4763, 0.2074, 0.9254], ["O", 0.0139, 0.4917, 0.9647], ["O", 0.49, 0.0024, 0.9635], ["O", 0.003, 0.4997, 0.6388], ["La", 0.8958, 0.2413, 0.8587], ["O", 0.2087, 0.0305, 0.7181], ["O", 0.6951, 0.8324, 0.6439], ["O", 0.1608, 0.8297, 0.9647], ["La", 0.5736, 0.4428, 0.8043], ["O", 0.7036, 0.8808, 0.7293], ["O", 0.3285, 0.3382, 0.7966], ["La", 0.3765, 0.8295, 0.7363], ["O", 0.3275, 0.6852, 0.9624], ["O", 0.8203, 0.1642, 0.9631], ["Ga", 0.3277, 0.8495, 0.9467], ["O", 0.812, 0.0918, 0.8117], ["O", 0.8577, 0.2111, 0.7415], ["Ga", 0.8926, 0.5012, 0.8192], ["O", 0.9014, 0.7924, 0.6957], ["O", 0.0561, 0.0471, 0.9096], ["O", 0.3094, 0.1528, 0.9645], ["O", 0.3119, 0.6555, 0.6417], ["O", 0.7204, 0.3262, 0.8317], ["O", 0.8359, 0.6576, 0.9636], ["Ga", 0.0385, 0.8393, 0.8245], ["O", 0.509, 0.5808, 0.8357], ["O", 0.0427, 0.5014, 0.8371], ["O", 0.6903, 0.259, 0.6853]]}, "definitions": "The barrier for holes is the channel's valence edge less the insulator's, and that for electrons is the insulator's conduction edge less the channel's. By our own rule, the glass's valence edge passes over one filled level for every 20 anions, which in oxides usually puts it 0.2 to 0.7 eV under the highest, and with nitrogen can put it further. Its conduction edge passes over up to as many empty levels that are spread over fewer than ten atoms.", "run_times": ["r²SCAN and HSE06 on the channel's crystal (8 atoms): 8 s on 16 vCPUs (Intel Xeon).", "melt, quench and vibrations of the glass with PET-MAD, 6 runs (105 atoms): 1,977 to 2,139 s each on 4 vCPUs (AMD EPYC).", "r²SCAN relaxation of the glass in the DFT code, 6 runs (105 atoms): 121 to 1,697 s each on 16 vCPUs (AMD EPYC).", "levels of the glass in the DFT code, once with HSE06 and twice with dielectric-dependent PBE0, 6 runs (105 atoms): 342 to 593 s each on 16 vCPUs (AMD EPYC, Intel Xeon).", "melt and quench of the insulator on the channel with PET-MAD, 10 runs (275 atoms): 693 to 1,661 s each on 16 vCPUs (AMD EPYC, Intel Xeon).", "r²SCAN relaxation of the stack in the DFT code, 10 runs (371 atoms): 341 to 852 s each on 16 vCPUs (AMD EPYC, Intel Xeon)."]}